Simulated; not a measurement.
{"formula": "C21H24O11", "space_group": "P1", "property": "orbital make-up of the electronic states", "method": {"name": "r²SCAN+rVV10, with Löwdin's projections of the states", "program": "our DFT code", "known_error": "In our tests on 61 crystals, our DFT code and VASP agreed within 0.05 eV on a centre and 1 point on a share nine times in ten, but another choice of orbitals often changes a share by 10 to 60% of itself, and typically moves a centre by 0.1 eV, or by 0.3 for an early metal's d and 0.7 for a metal's p."}, "notes": ["Our DFT code projects the states on free atoms' orbitals, made orthogonal by Löwdin's method, and our own script averages over energy, so counts and shares are approximate.", "A shell's centre is the mean energy of the middle 80% of its filled states, over all its element's atoms, and its marks are the means around their 10% and 90% points. Its count includes its share of the bonds, so a formally empty shell has one too.", "What a shell has below the lowest energy that is counted, as in the 2s bands of N, O and F, is left out, so its count can be short.", "Energies are from the valence-band top, and states are counted down to −12 eV. A shell may have gaps between its marks, so its centre is a mean and needn't be a level. Weight in a distant band can pull a mark far out, and the centre too.", "The shares of the highest filled and the lowest empty state are means over any states that are degenerate with them. Those within 0.3 eV can differ, since a flatter band nearby can outweigh that state.", "The rest of the states lies in shells that aren't named, such as most elements' outer s, or in no orbital, as between the atoms.", "The remaining notes are on the crystal's structure and ground state.", "In a crystal of molecules, the gap in r²SCAN+rVV10 was typically 35 to 45% narrower than by G₀W₀ in our tests."], "values": {"filled_shells": {"C 2p": {"electrons_per_atom": 2.6, "centre_eV": -4.86, "lower_mark_eV": -8.8, "upper_mark_eV": -1.5}, "H 1s": {"electrons_per_atom": 0.7, "centre_eV": -4.82, "lower_mark_eV": -9.1, "upper_mark_eV": -2.2}, "O 2p": {"electrons_per_atom": 4.5, "centre_eV": -3.5, "lower_mark_eV": -7.8, "upper_mark_eV": -0.5}}, "shares_within_0.3_eV_of_the_valence_band_top_percent": {"O 2p": 51, "C 2p": 41, "H 1s": 6, "the rest": 2}, "shares_within_0.3_eV_of_the_conduction_band_bottom_percent": {"C 2p": 74, "O 2p": 21, "H 1s": 1, "the rest": 4}, "shares_of_the_highest_filled_state_percent": {"O 2p": 56, "C 2p": 33, "H 1s": 8, "the rest": 3}, "shares_of_the_lowest_empty_state_percent": {"C 2p": 75, "O 2p": 20, "H 1s": 1, "the rest": 4}}, "structure": {"cell": {"a": 5.648, "b": 8.773, "c": 11.314, "alpha": 102.1, "beta": 92.63, "gamma": 104.29}, "sites": [["C", "1a", 0, 0, 0], ["C", "1a", -0.001, 0.5835, 0.4018], ["C", "1a", 0.023, 0.2454, 0.1638], ["C", "1a", 0.0678, 0.9201, 0.098], ["C", "1a", 0.0895, 0.2525, 0.6298], ["C", "1a", 0.1395, 0.6625, 0.026], ["C", "1a", 0.189, 0.6632, 0.5074], ["C", "1a", 0.2038, 0.0485, 0.208], ["C", "1a", 0.3364, 0.5794, 0.9969], ["C", "1a", 0.4554, 0.0442, 0.3786], ["C", "1a", 0.5093, 0.209, 0.434], ["C", "1a", 0.6052, 0.9487, 0.4048], ["C", "1a", 0.632, 0.3048, 0.818], ["C", "1a", 0.6492, 0.2578, 0.9363], ["C", "1a", 0.6922, 0.7416, 0.7068], ["C", "1a", 0.7163, 0.277, 0.5162], ["C", "1a", 0.8116, 0.0185, 0.4872], ["C", "1a", 0.8696, 0.183, 0.5435], ["C", "1a", 0.8732, 0.1302, 0.0494], ["C", "1a", 0.8982, 0.8596, 0.7917], ["C", "1a", 0.9009, 0.3712, 0.2244], ["H", "1a", 0.1642, 0.0528, 0.9606], ["H", "1a", 0.1502, 0.5947, 0.5781], ["H", "1a", 0.1927, 0.165, 0.6452], ["H", "1a", 0.1813, 0.7864, 0.5451], ["H", "1a", 0.2034, 0.3051, 0.1403], ["H", "1a", 0.2553, 0.4543, 0.9502], ["H", "1a", 0.3712, 0.6597, 0.482], ["H", "1a", 0.3772, 0.1199, 0.1849], ["H", "1a", 0.4676, 0.6422, 0.9441], ["H", "1a", 0.3889, 0.2808, 0.4126], ["H", "1a", 0.4396, 0.5816, 0.0817], ["H", "1a", 0.4848, 0.3633, 0.8119], ["H", "1a", 0.5319, 0.7906, 0.7098], ["H", "1a", 0.5623, 0.8224, 0.3586], ["H", "1a", 0.5928, 0.1944, 0.7462], ["H", "1a", 0.6384, 0.6285, 0.7366], ["H", "1a", 0.6886, 0.0753, 0.0701], ["H", "1a", 0.744, 0.7197, 0.6146], ["H", "1a", 0.7598, 0.4038, 0.5615], ["H", "1a", 0.7324, 0.3165, 0.26], ["H", "1a", 0.807, 0.3819, 0.8045], ["H", "1a", 0.8602, 0.4431, 0.1624], ["H", "1a", 0.9316, 0.9457, 0.5069], ["H", "1a", 0.9053, 0.8439, 0.1254], ["O", "1a", 0.053, 0.1505, 0.2495], ["O", "1a", 0.0756, 0.4721, 0.3239], ["O", "1a", 0.0933, 0.9289, 0.7642], ["O", "1a", 0.1597, 0.3942, 0.6839], ["O", "1a", 0.2318, 0.8252, 0.0541], ["O", "1a", 0.2518, 0.9684, 0.2975], ["O", "1a", 0.4982, 0.2541, 0.0089], ["O", "1a", 0.7988, 0.6087, 0.3883], ["O", "1a", 0.8333, 0.8804, 0.9067], ["O", "1a", 0.8561, 0.2102, 0.9523], ["O", "1a", 0.9246, 0.5976, 0.0277]], "relaxed_in": "r²SCAN+rVV10", "starting_structure": "a measured one from the Crystallography Open Database"}, "ground_state": {"method": "r²SCAN+rVV10", "program": "our DFT code", "energy_above_hull_meV_per_atom": 222, "magnetic_order": "none"}, "notes_on_the_results": {"notes": ["The remaining notes are on the crystal's structure and ground state.", "Its volume ends 6% smaller than in the measured structure from which it began. The calculation leaves out thermal and zero-point expansion."]}, "run_times": {"this_property": ["Our DFT code, r²SCAN+rVV10 single point with density of states (56 atoms, 45 k-points, 350-point k-mesh for the density of states): 5.8 min on 16 vCPUs (Intel Xeon)."]}}